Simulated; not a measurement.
{"formula": "MnP2O6", "space_group": "C2/c", "property": "effective masses", "method": {"name": "r²SCAN+U without spin–orbit coupling or phonons, as the bare bands' conductivity masses, averaged over each edge's carriers at 300 K", "program": "The DFT code and BoltzTraP2 26.3.1"}, "notes": ["A carrier's mass is the harmonic mean over directions.", "The distance to the next band is the least at one k-point, among the states within 0.1 eV of the edge.", "The masses are averaged over magnetic domains.", "A density-of-states mass is that of one band with both spins which would hold as many carriers.", "The moments are held in their order, which a real crystal may have lost at 300 K. Another order, even of nearly the same energy, can halve or double a heavy mass.", "Values are capped at 50 mₑ. A heavier mass is only rough, and the interpolation's noise can make it far too light.", "These masses can depend strongly on the U, and with the same U two codes differed by a quarter in one of our tests. Real carriers in such a crystal may hop as small polarons, which are left out.", "Coordinates of k are in the reciprocal axes of the conventional cell.", "The remaining notes are on the crystal's structure and ground state.", "In our tests on oxides of divalent Mn or Ni, the gap in r²SCAN with a U was mostly too narrow, by up to 1.8 eV.", "r²SCAN+U can choose the wrong magnetic order, or give one to a crystal that really has none."], "caution": "Some of these results are doubtful; see the notes after them.", "values": {"electron_mass_mₑ": 0.51, "electron_masses_by_direction_mₑ": {"at 19° from the normal to the bc plane": 0.49, "along b": 0.5, "at 19° from c": 0.54}, "electron_density_of_states_mass_mₑ": 0.32, "effective_density_of_conduction_states_at_300_K_per_cm3": 4.4e+18, "conduction_bottom_at": "Γ", "distance_to_the_next_conduction_band_of_its_spin_eV": 0.82, "distance_to_the_conduction_bottom_of_the_other_spin_eV": 0.23, "hole_mass_mₑ": 44, "hole_masses_by_direction_mₑ": {"at 3° from c": 27, "along b": 46, "at 3° from the normal to the bc plane": "over 50"}, "hole_density_of_states_mass_mₑ": 11, "effective_density_of_valence_states_at_300_K_per_cm3": 8.7e+20, "valence_top_at": "zone-boundary point k = (0.5, 0.5, 0)", "distance_to_the_next_valence_band_of_its_spin_eV": 0.05, "distance_to_the_valence_top_of_the_other_spin_eV": 0.06}, "structure": {"cell": {"a": 12.113, "b": 8.47, "c": 10.245, "beta": 119.44}, "sites": [["Mn", "4c", 0.25, 0.25, 0], ["Mn", "4e", 0, 0.5442, 0.25], ["P", "8f", 0.0091, 0.2335, 0.4782], ["P", "8f", 0.1938, 0.0069, 0.6943], ["O", "8f", 0.0343, 0.372, 0.4104], ["O", "8f", 0.0455, 0.257, 0.9189], ["O", "8f", 0.0792, 0.1128, 0.1525], ["O", "8f", 0.1378, 0.1354, 0.563], ["O", "8f", 0.2045, 0.423, 0.8229], ["O", "8f", 0.2282, 0.0775, 0.8406]], "relaxed_in": "r²SCAN+U (U = 1.7 eV on Mn)", "starting_structure": "a measured one from the Crystallography Open Database"}, "ground_state": {"method": "r²SCAN+U", "program": "dft", "energy_above_hull_meV_per_atom": 0, "magnetic_order": "ferrimagnetic", "kind_of_order_is_decided_in_this_method": false}, "notes_on_the_results": {"notes": ["Holes, whose edge lies at the zone-boundary point k = (0.5, 0.5, 0): 27.0 mₑ at 3° from c, 46.1 along b and 99 at 3° from the normal to the bc plane, with a harmonic mean of 43.6. Their density-of-states mass, that of one band with both spins which would hold as many carriers as all their valleys do, is 10.7 mₑ. At the edge's own wavevector, the next band of its spin lies 0.08 eV lower. Among the states within 0.1 eV of the edge, that vertical distance falls to about 0.05 eV. The other spin's edge lies about 0.06 eV lower.", "The remaining notes are on the crystal's structure and ground state.", "The magnetic order is undecided, since the lowest states are too close to rank with confidence.", "The gap depends on the order: in r²SCAN+U and on the same k-points, another state, with opposed spins and no net moment, has a gap that is 0.14 eV wider."], "on_the_method": {"known_error": "We have no test on magnets or on bands as narrow as its holes', whose masses depend strongly on the functional and the U, and whose real carriers often hop as small polarons."}}, "run_times": {"this_property": ["r²SCAN+U single point with band energies, 5 runs (36 atoms, 100 k-points, spin-polarised): from 65 s (bands at 68 k-points) to 2.5 min (bands at 320 k-points) on 16 vCPUs, summing to 9.7 min.", "BoltzTraP2, band interpolation and Boltzmann transport (36 atoms, 9 bands, 469 irreducible k-points): 6 s on 4 vCPUs (AMD EPYC).", "Together these used 2.6 vCPU-hours."]}}